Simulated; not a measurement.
{"formula": "PdCrSnO6", "space_group": "P4_2nm", "property": "magnetic ordering temperature, exchange couplings and magnons", "method": {"name": "r²SCAN fit to collinear orders' energies, with a classical Monte Carlo", "program": "The DFT code and UppASD 6.0.2", "known_error": "On insulators in our tests, it came within a quarter of the measured ordering temperature for 8 of 17, and was mostly too high."}, "notes": ["The couplings are from the energies of collinear orders, with the relaxed crystal held. 14 runs were made, in cells of up to 36 atoms. The k-meshes have 50 to 100 points.", "The magnons are from linear spin-wave theory without anisotropy.", "The Curie–Weiss temperature is much rougher than an ordering temperature, and can have the wrong sign where couplings compete.", "A coupling's neighbours are the number of such pairs that an atom of its first site has, on average.", "With the same couplings, quantum spins S would have mean-field and Curie–Weiss temperatures (S + 1)/S times as large as these classical ones.", "For Cr, Mn, Fe and Ni, r²SCAN's couplings are about 1.2 to 2.2 times too strong (judging by Alaei et al., arXiv:2504.15764). Classical spins order too low, which partly hides that in the temperature.", "The values leave out spin–orbit coupling.", "The remaining notes are on the crystal's structure and ground state.", "r²SCAN can choose the wrong magnetic order, or give one to a crystal that really has none."], "caution": "The crystal's structure or ground state is in some doubt; see the notes after the results.", "values": {"neel_temperature_K": 37, "mean_field_temperature_K": 48, "curie_weiss_temperature_K": 0.84, "model_keeps_the_order": true, "magnon_bandwidth_meV": 20, "fastest_magnon_speed_km_per_s": 5.2, "slowest_magnon_speed_km_per_s": 3.4, "mean_spins_with_what_they_induce_μB": {"Cr": 2.0}, "chief_couplings": [{"pair": "Cr–Cr", "distance_Å": 4.56, "neighbours": 4, "spins": "opposed", "J_meV": -1.28}, {"pair": "Cr–Cr", "distance_Å": 5.64, "neighbours": 4, "spins": "parallel", "J_meV": 1.77}, {"pair": "Cr–Cr", "distance_Å": 5.64, "neighbours": 4, "spins": "opposed", "J_meV": -0.2}, {"pair": "Cr–Cr", "distance_Å": 6.45, "neighbours": 2, "spins": "parallel", "J_meV": -0.36}, {"pair": "Cr–Cr", "distance_Å": 9.26, "neighbours": 2, "spins": "opposed", "J_meV": -0.11}]}, "structure": {"cell": {"a": 4.562, "c": 9.26}, "sites": [["Pd", "2a", 0, 0, 0], ["Cr", "2a", 0, 0, 0.3348], ["Sn", "2a", 0, 0, 0.6662], ["O", "4c", 0.185, 0.185, 0.1728], ["O", "4c", 0.1931, 0.1931, 0.4927], ["O", "4c", 0.2049, 0.2049, 0.8359]], "relaxed_in": "r²SCAN", "starting_structure": "a calculated one from the Alexandria database"}, "ground_state": {"method": "r²SCAN", "program": "dft", "energy_above_hull_meV_per_atom": 69, "magnetic_order": "antiferromagnetic"}, "notes_on_the_results": {"notes": ["They are fitted to E = −Σ J e·e over pairs of unit vectors, so a positive J favours parallel spins. There are 5 couplings, out to 9.3 Å, which take in those of longer bonds. The fit has no separate term for 4 bonds within that reach. The fit misses the energies by 0.06 meV per spin, where those energies span 12 meV per spin.", "All of one atom's couplings add up to: Cr +12.5 meV. In such a sum each counts as positive where it favours this order. In the model, parallel spins lie 6.1 meV per spin above this order, with the structure held.", "In the model this order is stable against every small turn, so no spiral, canting or other order lies lower.", "The remaining notes are on the crystal's structure and ground state.", "Without a U, the gap in r²SCAN of a compound with moments on an open d shell can be several times too narrow."]}, "run_times": {"this_property": ["r²SCAN single point, 12 runs (36 atoms, spin-polarised): from 18 s (64 k-points) to 42 s (60 k-points) on 16 vCPUs (AMD EPYC), summing to 5.3 min.", "r²SCAN single point, 2 runs (18 atoms, 100 k-points, spin-polarised): 34 to 46 s each on 4 vCPUs (AMD EPYC).", "UppASD, classical Heisenberg Monte Carlo temperature scan with the model's ground state and spin waves (4 spins and 32 couplings per cell, supercells of some thousands of spins): 13 s on 16 vCPUs (Intel Xeon).", "Together these used 93 vCPU-minutes."]}}